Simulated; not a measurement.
{"material": "amorphous Ge₅Te₅₉Se₃₆", "family": "selector and phase-change alloys", "design": {"base": "Te", "second": "Se", "second_percent": 36, "third": "Ge", "third_percent": 5, "fourth": null, "fourth_percent": 0}, "nominal_atomic_percent": {"Ge": 5.0, "Se": 36.0, "Te": 59.0}, "method": "One cell of this glass. A learned potential (a NEP) made a melt of about 100 atoms at 1400 K. The DFT code then cooled it on r²SCAN+rVV10's own forces, from 1200 to 300 K at 14 K/ps under 0.3 GPa, at Γ, with large-core PAW datasets, a cutoff of 300 eV, a smearing of 0.15 eV, steps of 10 fs and a loose convergence of the electrons. It then relaxed the atoms and the volume at 0 K, with its usual datasets. One cell's values scatter about the glass's. The load was chosen to bring six trial glasses near their measured densities when a learned potential cooled them. So fast a quench leaves more disorder than a real glass has, and the composition may really crystallise or unmix. The DFT code calculated the cells in r²SCAN+rVV10 at Γ, without spin. A cell counts as relaxed if no force is over 0.15 eV/Å. A learned potential proposes how the ions follow a strain or a field, and directions in which it slides are pinned. That can leave one cell's modulus a fifth too high. The moduli are Voigt's averages, an upper bound. Neighbours are counted within 0.4 Å of the sum of their covalent radii but not across four-membered rings, and their means are over the atoms. The mean bond length averages each kind of bond's median. The formation energy is from the elements' crystals, in the same build and at the same cutoff but on their own k-meshes, with no correction. The electrons' responses are plain r²SCAN's. ε∞ and the Born charges are by perturbation theory, on a shifted 2×2×2 mesh. The spectrum is the DFT code's, of independent electrons on a 2×2×2 mesh, with the empty bands raised by HSE06's shift. Tauc's line is fitted where α is 100,000 to 400,000 per cm. The index is at 1550 nm, from that spectrum alone. The index leaves out the defects' absorption, below the Tauc gap or under 0.25 eV in r²SCAN. From that cut up to the foot of the range of Tauc's fit, or to 0.2 eV above the cut if that is higher, ε₂ is capped by a curve of Tauc's form, (1 − cut/E)², which is scaled to meet the spectrum there, so that ε₂ falls to zero with no step. That shape is a choice. The cut, and the share of ε₂ that the cap keeps, are the whole glass's. A nearly gapless cell's index can be a fifth from the others'. In plain r²SCAN this cell's gap is 0.70 eV at Γ, but 0.59 eV on the spectrum's mesh, so a gap at Γ overstates its band gap.", "check_against_measurements": "None of these values has been checked against measurements.", "atoms_in_the_cell": {"Ge": 5, "Se": 36, "Te": 59}, "density_g_per_cm3": 5.142, "youngs_modulus_gpa": null, "mean_coordination": 2.16, "mean_bond_length_angstrom": 2.619, "formation_energy_ev_per_atom": 0.065, "static_dielectric_constant": 18.614, "refractive_index": 3.598, "tauc_gap_ev": 0.92, "bulk_modulus_gpa": null, "shear_modulus_gpa": null, "electronic_dielectric_constant": 12.358, "hse06_gap_between_levels_at_gamma_ev": 1.016, "failures": [], "structure_relaxed_by_dft": {"cubic_cell_side_angstrom": 15.135, "positions_angstrom": {"Ge": [[14.318, 10.938, 6.787], [14.254, 5.202, 12.409], [5.913, 0.25, 1.186], [1.734, 6.362, 14.573], [6.886, 3.454, 2.751]], "Se": [[1.411, 13.872, 2.98], [14.361, 7.567, 11.938], [3.206, 12.826, 1.818], [1.432, 3.555, 1.869], [2.105, 3.199, 6.574], [1.398, 4.681, 12.913], [13.723, 13.235, 6.432], [13.248, 9.542, 5.153], [7.105, 5.841, 2.496], [6.859, 14.425, 12.722], [12.035, 1.506, 0.676], [13.565, 6.968, 8.254], [8.81, 2.413, 3.522], [15.056, 12.094, 3.132], [2.267, 12.385, 10.176], [13.443, 10.199, 8.935], [3.415, 9.648, 0.134], [14.769, 14.482, 14.865], [1.829, 8.166, 6.781], [10.208, 9.591, 0.18], [10.41, 6.604, 11.235], [4.225, 2.202, 12.424], [4.376, 5.59, 7.906], [13.58, 3.676, 10.823], [5.199, 0.353, 3.505], [7.988, 14.172, 1.23], [13.911, 5.293, 5.223], [2.475, 1.793, 0.642], [10.55, 6.26, 7.255], [6.436, 0.147, 9.015], [3.815, 5.401, 10.211], [8.887, 7.833, 14.32], [1.46, 1.081, 5.683], [12.402, 1.522, 6.28], [11.173, 13.022, 2.434], [12.486, 10.732, 12.894]], "Te": [[6.845, 10.844, 13.43], [3.99, 5.753, 0.618], [4.186, 8.986, 10.896], [10.753, 7.453, 3.587], [9.031, 5.741, 9.262], [4.297, 8.737, 3.736], [9.552, 5.892, 1.713], [14.744, 1.975, 2.834], [14.744, 11.485, 11.886], [6.473, 8.782, 9.356], [8.944, 14.791, 9.005], [13.376, 4.416, 7.655], [14.875, 6.083, 1.141], [0.676, 3.367, 8.707], [6.11, 12.173, 4.166], [8.5, 8.958, 12.021], [3.221, 1.4, 10.145], [5.951, 5.649, 11.564], [0.066, 8.421, 3.947], [0.69, 1.484, 13.948], [9.63, 2.031, 15.063], [9.994, 2.016, 6.493], [4.61, 2.816, 3.841], [5.754, 8.686, 14.899], [3.159, 6.321, 3.209], [6.506, 2.927, 11.593], [6.96, 11.869, 1.433], [9.957, 11.403, 5.686], [6.028, 10.143, 6.962], [14.111, 8.752, 1.322], [6.423, 4.189, 7.394], [10.123, 4.415, 12.909], [12.428, 0.79, 9.294], [0.947, 12.381, 14.16], [8.279, 13.487, 5.128], [1.854, 14.541, 11.536], [1.784, 10.729, 6.757], [13.245, 12.053, 1.269], [5.947, 1.504, 6.861], [2.156, 14.589, 7.509], [6.586, 8.142, 5.172], [9.463, 9.778, 2.613], [9.795, 2.338, 9.446], [6.365, 2.65, 0.279], [4.046, 14.141, 14.927], [12.569, 8.258, 13.71], [11.735, 0.319, 2.946], [9.006, 0.421, 12.602], [12.672, 0.756, 12.061], [12.534, 4.997, 14.432], [0.771, 7.493, 9.025], [9.334, 10.861, 8.336], [11.134, 13.745, 12.925], [9.63, 4.572, 5.358], [11.611, 11.882, 9.471], [12.829, 3.857, 3.438], [1.79, 8.731, 13.492], [4.41, 11.623, 11.648], [14.747, 14.001, 8.633]]}}, "notes_on_the_results": {"why_null": "Values of youngs_modulus_gpa, bulk_modulus_gpa and shear_modulus_gpa that aren't known to be sound are left out."}, "run_times": ["melt and quench on a learned NEP in LAMMPS, and an anneal on PET-MAD-S 1.6, of which only 4 hot melts are used here, 6 runs (100 atoms): 860 to 2,429 s each on 4 vCPUs (AMD EPYC).", "r²SCAN+rVV10 dynamics in the DFT code, for one of a quench's four stages, 16 runs (100 atoms): 196 to 267 s each on one H100.", "r²SCAN+rVV10 relaxation, 4 runs (100 atoms): 208 to 329 s each on 8 vCPUs (Intel Xeon).", "r²SCAN optical spectrum and HSE06 levels in the DFT code, 4 runs (100 atoms): 187 to 538 s each on 16 vCPUs (AMD EPYC, Intel Xeon).", "r²SCAN+rVV10 elastic constants in the DFT code, with the ions' moves proposed by the learned potential PET-MAD-S 1.6, 4 runs (100 atoms): 261 to 480 s each on 16 vCPUs (AMD EPYC, Intel Xeon).", "r²SCAN response to a field in the DFT code, 3 runs (100 atoms): 23 to 26 s each on one H100.", "r²SCAN+rVV10 force constants in the DFT code, along moves proposed by the learned potential PET-MAD-S 1.6, 3 runs (100 atoms): 168 to 284 s each on 16 vCPUs (AMD EPYC, Intel Xeon)."]}